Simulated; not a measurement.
{"formula": "SrPd6Sn4", "space_group": "P-6m2", "property": "Mössbauer parameters", "of": {"nucleus": "119Sn"}, "method": {"name": "r²SCAN", "program": "dft", "known_error": "In our tests its isomer shifts missed 27 measured ones by 0.12 mm/s on average, and its splittings were typically a quarter off, and too large for tin(II)."}, "notes": ["The parameters are for atoms at rest. Velocities are for the γ ray of 23.87 keV. The splitting has the sign of eQVzz, for the excited level's tabulated quadrupole moment Q of −132 mb (Stone, IAEA, INDC(NDS)-0833, 2021). A site's number counts its element's sites in the structure's order.", "The isomer shift is against CaSnO₃ or SnO₂, from the density at the nucleus by a straight line that is fitted to the measured shifts of 27 sites. How well it ranks similar crystals hasn't been tested.", "Spin–orbit coupling is left out, which can move the gradients at and beside Sn. In our tests it moved some heavy elements' by next to nothing, and Bi's in Bi₂Se₃ by over half."], "values": {"sites": {"Sn1": {"isomer_shift_mm_per_s": 1.66, "quadrupole_splitting_mm_per_s": 0.34, "Vzz_1e21_V_per_m2": -4.04, "asymmetry": 0, "Vzz_axis": "along c"}, "Sn2": {"isomer_shift_mm_per_s": 1.82, "quadrupole_splitting_mm_per_s": -0.85, "Vzz_1e21_V_per_m2": 9.37, "asymmetry": 0.74, "Vzz_axis": "at right angles to c"}}, "mean_isomer_shift_mm_per_s": 1.78}, "structure": {"cell": {"a": 7.644, "c": 4.268}, "sites": [["Sr", "1a", 0, 0, 0], ["Pd", "3j", 0.5375, 0.4625, 0], ["Pd", "3k", 0.2053, 0.7947, 0.5], ["Sn", "1c", "1/3", "2/3", 0], ["Sn", "3k", 0.8054, 0.1946, 0.5]], "relaxed_in": "r²SCAN", "starting_structure": "a calculated one from the Alexandria database"}, "ground_state": {"method": "r²SCAN", "program": "dft", "energy_above_hull_meV_per_atom": 8, "magnetic_order": "none"}, "notes_on_the_results": {"notes": ["By Löwdin's projections, Sn1's valence shell holds 1.41 s and 2.70 p electrons, of which the p orbital along the axis of Vzz holds 0.93 electrons, and the two across it 0.88 each on average; Sn2's valence shell holds 1.36 s and 2.74 p electrons, of which the p orbital along the axis of Vzz holds 0.83 electrons, and the two across it 0.95 each on average. These counts move charge from anions to cations, so they compare only between sites with like neighbours, and to about 0.03 electron. In our tests an imbalance of under 0.2 electron followed the gradient poorly. In a few test crystals an s electron was worth about +3.6 mm/s of shift, and a p electron −0.4."]}, "run_times": {"this_property": ["r²SCAN single point with electric field gradients (11 atoms, 1,215 k-points): 16 s on 16 vCPUs (AMD EPYC).", "r²SCAN single point with electric field gradients (11 atoms, 588 k-points): 50 s on 4 vCPUs (Intel Xeon).", "r²SCAN single point (11 atoms, 588 k-points): 76 s on 4 vCPUs (Intel Xeon).", "Together these used 13 vCPU-minutes."]}}